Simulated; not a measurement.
{"formula": "Ba7Ge(BO3)6", "space_group": "R-3", "property": "electric field gradients and quadrupole couplings", "method": {"name": "r²SCAN", "program": "dft", "known_error": "In our tests on 74 crystals, 83 quadrupole couplings of various elements lay typically 10% from the measured ones, and within 25% four times in five, though small ones can be far off."}, "notes": ["The gradients are for atoms at rest. Vzz is the tensor's principal value of largest size. A coupling is the size of eQVzz/h, for the isotope's tabulated quadrupole moment Q (Stone, IAEA, INDC(NDS)-0833, 2021). A site's number counts its element's sites in the structure's order.", "The remaining notes are on the crystal's structure and ground state.", "The gap in r²SCAN is typically 20 to 30% too narrow, by our tests."], "values": {"sites": {"Ba1": {"Vzz_1e21_V_per_m2": -12.2, "asymmetry": 0.0, "isotope": "137Ba", "quadrupole_coupling_size_MHz": 69.5, "highest_NQR_line_MHz": 34.7}, "Ba2": {"Vzz_1e21_V_per_m2": -16.2, "asymmetry": 0.73, "isotope": "137Ba", "quadrupole_coupling_size_MHz": 92.4, "highest_NQR_line_MHz": 50.1}, "Ge": {"Vzz_1e21_V_per_m2": -0.43, "asymmetry": 0.0, "isotope": "73Ge", "quadrupole_coupling_size_MHz": 2.05, "highest_NQR_line_MHz": 0.342}, "B": {"Vzz_1e21_V_per_m2": 2.54, "asymmetry": 0.39, "Vzz_axis": "at 90° to its shortest bond (to O)", "isotope": "11B", "quadrupole_coupling_size_MHz": 2.5, "highest_NQR_line_MHz": 1.28}, "O1": {"Vzz_1e21_V_per_m2": -5.77, "asymmetry": 0.53, "isotope": "17O", "quadrupole_coupling_size_MHz": 3.57, "highest_NQR_line_MHz": 1.02}, "O2": {"Vzz_1e21_V_per_m2": 9.45, "asymmetry": 0.47, "isotope": "17O", "quadrupole_coupling_size_MHz": 5.85, "highest_NQR_line_MHz": 1.69}, "O3": {"Vzz_1e21_V_per_m2": -6.37, "asymmetry": 0.64, "isotope": "17O", "quadrupole_coupling_size_MHz": 3.95, "highest_NQR_line_MHz": 1.11}}}, "structure": {"cell": {"a": 13.019, "c": 9.494}, "sites": [["Ba", "3a", 0, 0, 0], ["Ba", "18f", 0.0362, 0.4694, 0.2989], ["Ge", "3b", 0, 0, 0.5], ["B", "18f", 0.0575, 0.1856, 0.2571], ["O", "18f", 0.0101, 0.2532, 0.212], ["O", "18f", 0.0285, 0.1375, 0.3948], ["O", "18f", 0.0338, 0.8643, 0.1776]], "relaxed_in": "r²SCAN", "starting_structure": "a guess, made by putting other elements into another crystal's structure, and relaxing or resizing it with learned potentials"}, "ground_state": {"method": "r²SCAN", "program": "dft", "energy_above_hull_meV_per_atom": 9, "magnetic_order": "none"}, "notes_on_the_results": {"notes": ["By Löwdin's projections, B's p orbital along the axis of Vzz holds 0.56 electrons, and the two across it 0.65 each on average. These counts move charge from anions to cations, so they compare only between sites with like neighbours, and to about 0.03 electron. In our tests an imbalance of under 0.2 electron followed the gradient poorly."]}, "run_times": {"this_property": ["r²SCAN single point with electric field gradients (32 atoms, 100 k-points): 13 s on 16 vCPUs (AMD EPYC).", "r²SCAN single point (32 atoms, 100 k-points): 14 s on 16 vCPUs (AMD EPYC).", "Together these used 7.2 vCPU-minutes."]}}